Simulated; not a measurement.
{"formula": "PdTeCl2", "space_group": "P-1", "property": "electric field gradients and quadrupole couplings", "method": {"name": "r²SCAN+rVV10", "program": "dft", "known_error": "In our tests on 74 crystals, 83 quadrupole couplings of various elements lay typically 10% from the measured ones, and within 25% four times in five, though small ones can be far off."}, "notes": ["The gradients are for atoms at rest. Vzz is the tensor's principal value of largest size. A coupling is the size of eQVzz/h, for the isotope's tabulated quadrupole moment Q (Stone, IAEA, INDC(NDS)-0833, 2021). A site's number counts its element's sites in the structure's order.", "Spin–orbit coupling is left out, which can move the gradients at and beside Te. In our tests it moved some heavy elements' by next to nothing, and Bi's in Bi₂Se₃ by over half.", "The remaining notes are on the crystal's structure and ground state.", "In our tests on compounds of Rh, Ir, Pd, Pt or Au with oxygen or a halogen, the gap in r²SCAN+rVV10 was typically 30 to 50% narrower than HSE06's, which may itself be too wide."], "caution": "Some of these results are doubtful; see the notes after them.", "values": {"sites": {"Pd": {"Vzz_1e21_V_per_m2": null}, "Te": {"Vzz_1e21_V_per_m2": 58.5, "asymmetry": 0.26}, "Cl1": {"Vzz_1e21_V_per_m2": -8.43, "asymmetry": 0.83, "Vzz_axis": "at 84° to its shortest bond (to Pd)", "isotope": "35Cl", "quadrupole_coupling_size_MHz": 16.6, "highest_NQR_line_MHz": 9.24}, "Cl2": {"Vzz_1e21_V_per_m2": 22.2, "asymmetry": 0.17, "Vzz_axis": "towards a neighbouring Te", "isotope": "35Cl", "quadrupole_coupling_size_MHz": 43.9, "highest_NQR_line_MHz": 22.0}}}, "structure": {"cell": {"a": 3.99, "b": 6.665, "c": 7.781, "alpha": 70.73, "beta": 84.05, "gamma": 85.05}, "sites": [["Pd", "2i", 0.23, 0.2607, 0.4913], ["Te", "2i", 0.3202, 0.9922, 0.3168], ["Cl", "2i", 0.1799, 0.482, 0.69], ["Cl", "2i", 0.3085, 0.7907, 0.9375]], "relaxed_in": "r²SCAN+rVV10", "starting_structure": "a calculated one, made by putting other elements into a structure from the Materials Project or the Crystallography Open Database and relaxing it with the learned potential PET-OMat"}, "ground_state": {"method": "r²SCAN+rVV10", "program": "dft", "energy_above_hull_meV_per_atom": 4, "magnetic_order": "none"}, "notes_on_the_results": {"notes": ["In 10²¹ V/m², Vzz comes out as +1.7 (asymmetry 0.71) at Pd. That isn't given as a value, since it's what is left of large parts that cancel, on which our codes have disagreed.", "By Löwdin's projections, Cl1's p orbital along the axis of Vzz holds 1.91 electrons, and the two across it 1.77 each on average; Cl2's p orbital along the axis of Vzz holds 1.51 electrons, and the two across it 1.92 each on average. These counts move charge from anions to cations, so they compare only between sites with like neighbours, and to about 0.03 electron. In our tests such counts followed large changes of a gradient, but not always those of about 10%.", "Where the asymmetry is near 1, Vzz's sign and axis say little.", "The remaining notes are on the crystal's structure and ground state.", "Learned potentials relaxed some other structures of this formula and put them higher, and DFT didn't calculate them, so one may still be lower."]}, "run_times": {"this_property": ["r²SCAN+rVV10 single point with electric field gradients (8 atoms, 200 k-points): 5 s on 16 vCPUs (AMD EPYC).", "r²SCAN+rVV10 single point (8 atoms, 200 k-points): 11 s on 16 vCPUs (Intel Xeon).", "Together these used 4.3 vCPU-minutes."]}}